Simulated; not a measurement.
{"formula": "Ag2SnTe3", "space_group": "Cmc2_1", "property": "orbital make-up of the electronic states", "method": {"name": "r²SCAN+rVV10, with Löwdin's projections of the states", "program": "our DFT code", "known_error": "In our tests on 61 crystals, our DFT code and VASP agreed within 0.05 eV on a centre and 1 point on a share nine times in ten, but another choice of orbitals often changes a share by 10 to 60% of itself, and typically moves a centre by 0.1 eV, or by 0.3 for an early metal's d and 0.7 for a metal's p."}, "notes": ["Our DFT code projects the states on free atoms' orbitals, made orthogonal by Löwdin's method, and our own script averages over energy, so counts and shares are approximate.", "A shell's centre is the mean energy of the middle 80% of its filled states, over all its element's atoms, and its marks are the means around their 10% and 90% points. Its count includes its share of the bonds, so a formally empty shell has one too.", "Energies are from the valence-band top, and states are counted down to −12 eV, or −17 for Sn 5s, Sn 5p, Te 5s and Te 5p. A shell may have gaps between its marks, so its centre is a mean and needn't be a level. Weight in a distant band can pull a mark far out, and the centre too.", "The shares of the highest filled and the lowest empty state are means over any states that are degenerate with them. Those within 0.3 eV can differ, since a flatter band nearby can outweigh that state.", "The rest of the states lies in shells that aren't named, such as most elements' outer s, or in no orbital, as between the atoms. Most metals' empty p shells aren't projected on, so their neighbours' counts and shares take in part of that weight.", "These states are calculated without spin–orbit coupling, which would split Sn 5p and Te 5p, and could mix or swap the make-up of the band edges.", "The remaining notes are on the crystal's structure and ground state.", "The ground state's two gaps alone don't show whether spin–orbit coupling has inverted the bands.", "r²SCAN+rVV10 puts Cu's and Ag's filled d levels too high, so such a compound's gap is typically 0.6 to 1.1 eV too narrow, and can close.", "With spin–orbit coupling a gap in r²SCAN+rVV10 is usually too narrow, unless the bands are inverted, so it needn't be nearer the real one than the gap without."], "caution": "The crystal's structure or ground state is in some doubt; see the notes after the results.", "structure": {"cell": {"a": 13.549, "b": 7.816, "c": 7.472}, "sites": [["Ag", "8b", 0.1654, 0.1611, 0], ["Sn", "4a", 0, 0.3297, 0.4764], ["Te", "4a", 0, 0.3265, 0.8597], ["Te", "8b", 0.1693, 0.17, 0.369]], "relaxed_in": "r²SCAN+rVV10", "starting_structure": "a calculated one from the Open Quantum Materials Database"}, "values": {"filled_shells": {"Ag 4d": {"electrons_per_atom": 9.9, "centre_eV": -4.05, "lower_mark_eV": -4.7, "upper_mark_eV": -2.4}, "Sn 5s": {"electrons_per_atom": 1.4, "centre_eV": -8.37, "lower_mark_eV": -12.4, "upper_mark_eV": -5.4}, "Sn 5p": {"electrons_per_atom": 2.2, "centre_eV": null, "lower_mark_eV": null, "upper_mark_eV": -1.8}, "Te 5s": {"electrons_per_atom": 1.8, "centre_eV": -11.45, "lower_mark_eV": -12.4, "upper_mark_eV": -7.2}, "Te 5p": {"electrons_per_atom": 4.5, "centre_eV": -2.83, "lower_mark_eV": -5.2, "upper_mark_eV": -0.7}}, "shares_within_0.3_eV_of_the_valence_band_top_percent": {"Te 5p": 76, "Ag 4d": 18, "Sn 5p": 2, "the rest": 3}, "shares_within_0.3_eV_of_the_conduction_band_bottom_percent": {"Te 5p": 52, "Sn 5s": 21, "Sn 5p": 7, "Te 5s": 6, "Ag 4d": 4, "the rest": 10}, "shares_of_the_highest_filled_state_percent": {"Te 5p": 77, "Ag 4d": 17, "Sn 5p": 2, "Sn 5s": 2, "the rest": 3}, "shares_of_the_lowest_empty_state_percent": {"Te 5p": 41, "Sn 5s": 17, "Te 5s": 14, "Ag 4d": 3, "Sn 5p": 2, "the rest": 22}}, "ground_state": {"method": "r²SCAN+rVV10", "program": "our DFT code", "energy_above_hull_meV_per_atom": 48, "magnetic_order": "none"}, "notes_on_the_results": {"notes": ["Part of Sn 5p lies far down, among the s bands, which pull its lower mark down to −11.5 eV, and can pull its centre too, which comes out at −4.63 eV, so neither is given as a value.", "The remaining notes are on the crystal's structure and ground state.", "Another structure of this formula, one built by analogy in space group Cc, lies 9 meV per atom below the crystal."]}, "run_times": {"this_property": ["Our DFT code, r²SCAN+rVV10 single point with density of states (12 atoms, 100 k-points, 8×8×8 k-mesh for the density of states): 65 s on 16 vCPUs (AMD EPYC)."]}}